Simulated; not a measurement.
{"series": "Ions by the loss of H from InH2L (L neutral), in the gas", "what_changes": "the ligand L", "about": "These values are gathered from the members' own records, and the series may have further members that aren't given here. A pair of members is compared in the methods that have both. The methods disagree on it if two put it in opposite orders, each by more than any stated margin, and it's otherwise too close to tell if one is within that margin. Signs are counted likewise. A percentage is null where the mean size is within the margin. Agreement between methods doesn't show that they're right.", "quantities": [{"quantity": "the threshold at 0 K of dissociative attachment, with the electron on what is lost, in eV"}, {"quantity": "the threshold at 0 K of dissociative ionisation, in eV", "methods_and_checks": ["A threshold is the least energy that an electron has to bring for the parts at rest, with no barrier or resonance calculated, and a negative one means that the step gives out energy. Single points in PySCF, in a triple-zeta basis with diffuse functions (quadruple zeta for CCSD(T)), on ωB97X-D3(BJ) structures, with a shared spin–orbit shift and, unless the value is vertical, zero-point energy. A member may never have been made. Each ion has the lowest form that any start reached. Other isomers weren't searched for, and may lie lower. The check that follows covers only the members that are marked as within it. On 16 measured thresholds of dissociative ionisation (of halomethanes, three hydrides and three carbonyls), ωB97M-V is off by a mean of 0.25 eV (2.1%), which passes the limit of 3% that was set beforehand, as do its trends."], "members": [{"member": "e⁻ + InH2(NH3) → InH(NH3)⁺ + H + 2 e⁻ (L = NH3, ammine)", "ωB97M-V": 8.59, "PBE0-D3(BJ)": 8.46, "r²SCAN-D4": 8.55, "B2GP-PLYP-D3(BJ)": 8.42, "CCSD(T)": 8.58}, {"member": "e⁻ + InH2(NMe3) → InH(NMe3)⁺ + H + 2 e⁻ (L = NMe3, trimethylamine)", "ωB97M-V": 8.4, "PBE0-D3(BJ)": 8.24, "r²SCAN-D4": 8.34, "B2GP-PLYP-D3(BJ)": 8.19, "CCSD(T)": 8.37}, {"member": "e⁻ + InH2(OH2) → InH(OH2)⁺ + H + 2 e⁻ (L = OH2, aqua)", "ωB97M-V": 8.75, "PBE0-D3(BJ)": 8.62, "r²SCAN-D4": 8.72, "B2GP-PLYP-D3(BJ)": 8.56, "CCSD(T)": 8.71}], "agreement": {"margin": 0.05, "all methods": {"on_each_member's_sign": {"agree": 3, "disagree": 0}, "on_each_pair's_order": {"agree": 3, "disagree": 0}}, "PBE0-D3(BJ) against ωB97M-V": {"on_each_member's_sign": {"agree": 3, "disagree": 0}, "on_each_pair's_order": {"agree": 3, "disagree": 0}, "mean_difference": -0.14, "mean_absolute_difference_as_percent_of_the_mean_size": 1.6, "mean_absolute_difference_in_changes_between_members_as_percent_of_their_mean_size": 8.6}, "r²SCAN-D4 against ωB97M-V": {"on_each_member's_sign": {"agree": 3, "disagree": 0}, "on_each_pair's_order": {"agree": 3, "disagree": 0}, "mean_difference": -0.0433, "mean_absolute_difference_as_percent_of_the_mean_size": 0.5, "mean_absolute_difference_in_changes_between_members_as_percent_of_their_mean_size": 8.6}, "B2GP-PLYP-D3(BJ) against ωB97M-V": {"on_each_member's_sign": {"agree": 3, "disagree": 0}, "on_each_pair's_order": {"agree": 3, "disagree": 0}, "mean_difference": -0.19, "mean_absolute_difference_as_percent_of_the_mean_size": 2.2, "mean_absolute_difference_in_changes_between_members_as_percent_of_their_mean_size": 11.4}, "CCSD(T) against ωB97M-V": {"on_each_member's_sign": {"agree": 3, "disagree": 0}, "on_each_pair's_order": {"agree": 3, "disagree": 0}, "mean_difference": -0.0267, "mean_absolute_difference_as_percent_of_the_mean_size": 0.3, "mean_absolute_difference_in_changes_between_members_as_percent_of_their_mean_size": 8.6}}}, {"quantity": "the threshold at 0 K of dissociative attachment, with the electron on what remains, in eV"}]}